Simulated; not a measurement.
{"formula": "Zr5Co2Au2", "space_group": "Cmce", "property": "optical response and colour of a metal", "method": {"name": "r²SCAN", "program": "dft", "known_error": "In our tests on 21 metals, its reflectance near 633 nm missed the measured one by 4 percentage points in the median, but by 19 to 28 in copper, TiN and AuAl₂, and in an earlier test by 38 in VN."}, "notes": ["The spectrum is that of independent particles, without local fields or spin–orbit coupling. The free electrons' damping isn't calculated, but taken as 0.1 eV. The transitions between bands are smeared by 0.1 eV, and their lifetimes, which would smooth peaks and dips, are left out.", "A reflectance is a flat surface's at normal incidence, and the colour is that of its mirror reflection in daylight. They and ε are means over polarisations. The film is free-standing and has that mean ε, and the sunlight is AM1.5G. The sphere is far smaller than the wavelength, and a value for a range is a mean over photon energy.", "r²SCAN puts the filled d bands of Au too high, so any transitions from them begin too low, in a true metal by some tenths of an eV.", "The lowest plasmon is taken as the first energy at which ε₁ rises through zero with an ε₂ under 2, or under 5 if that zero is sharp. The strongest peak of energy loss can lie far higher. Over 8 eV ε₁ often grazes zero, so the plasmon can be many eV wide, and another zero could have counted. Its energy hasn't been tested against measurement.", "The remaining notes are on the crystal's structure and ground state.", "r²SCAN puts the magnetic metals Cr, Fe and Co too low in energy beside many of their compounds, so one that has been made can seem unstable, most of all where that element is among its competing phases."], "structure": {"cell": {"a": 14.953, "b": 6.501, "c": 7.081}, "sites": [["Zr", "4a", 0, 0, 0], ["Zr", "16g", 0.1244, 0.1708, 0.3233], ["Co", "8f", 0, 0.1269, 0.6381], ["Au", "8d", 0.2163, 0, 0]], "relaxed_in": "r²SCAN", "starting_structure": "a calculated one from the Alexandria database"}, "values": {"unscreened_plasma_energy_of_free_electrons_eV": 2.06, "least_unscreened_plasma_energy_over_polarisations_eV": 1.71, "polarisation_of_plasmon_and_onset": "along c", "lowest_plasmon_eV": 14.87, "interband_onset_eV": null, "reflectance_percent": {"450 nm": 56, "550 nm": 55, "633 nm": 57, "650 nm": 58}, "permittivity_at_633_nm": {"ε1": -0.34, "ε2": 25}, "interband_ε2": {"0.5 eV": 82, "0.75 eV": 61, "1 eV": 43, "1.25 eV": 34, "1.5 eV": 33, "2 eV": 24, "3 eV": 18, "5 eV": 7.6}, "plasmonic_quality_−ε1/ε2_at_633_nm": 0.01, "colour_CIELAB": {"L*": 79, "a*": 2, "b*": 0, "C*": 2}, "sunlight_absorbed_by_an_opaque_piece_percent": 40, "daylight_through_a_10_nm_film_percent": 20, "width_of_hyperbolic_range_eV": 0.0, "absorption_of_a_small_sphere_in_water_um2_per_um3": {"400 to 700 nm": 13, "700 to 1350 nm": 4.2}, "mean_interband_ε2_from_800_to_2500_nm": 47}, "ground_state": {"method": "r²SCAN", "program": "dft", "energy_above_hull_meV_per_atom": 96, "magnetic_order": "none"}, "notes_on_the_results": {"notes": ["The free electrons' plasma energy is 2.06 eV (2.0 along a, 1.7 along b and 2.4 along c). The plasmon is given for light polarised along c, where the crystal conducts best. With the transitions between bands, the lowest plasmon lies at 14.87 eV, where that polarisation's ε₁ rises through zero and ε₂, with the free electrons' part, is 0.95.", "For light polarised along c, the ε₂ of the transitions between bands is already over 1 at 0.3 eV, the lowest energy that is looked at, so no onset is given. A clear window, in which it stays under 1 just above the plasmon, is looked for only where the plasmon lies under 5 eV.", "At 633 nm, by axis, ε is 2.3 + 21i along a, −0.31 + 31i along b and −3.0 + 22i along c. Depending on the polarisation, it reflects 53% along a, 60% along b and 58% along c, a contrast of 7 points.", "The absorption of a small sphere of it in water has no strong, clear peak between 0.5 and 5 eV, but rises to 66 μm² per μm³ by 5 eV. The sphere's plasmon needs ε₁ near −3.5 and a small ε₂.", "From 0.3 eV, the lowest energy that is looked at, to 2.71 eV, ε₁ is negative for one polarisation and positive for another, and that is the widest of several such stretches. But to count as hyperbolic it has to be larger in size than ε₂ in both, and no such range is 0.05 eV wide. Within that stretch it comes nearest at 0.88 eV, where ε is 8.4 + 43i along a, 6.6 + 58i along b and −15 + 57i along c."]}, "run_times": {"this_property": ["r²SCAN single point with independent-particle optics (18 atoms, 162 k-points, 304 bands, k·p interpolation between the k-points): 41 s on 16 vCPUs (AMD EPYC)."]}}